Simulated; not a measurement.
{"property": "binding of a point defect to a dislocation", "host": "GaAs", "host_structure": "zinc-blende", "dislocation": "perfect 60° dislocation", "burgers_vector": "1/2⟨110⟩, 4.01 Å long", "line": "⟨110⟩", "glide_plane": "{111}", "core": "As core", "form": "glide set, with a 5/7 ring and a single period (rings as seen along the line)", "defect": "interstitial Zn", "series": ["Interstitials at the perfect 60° dislocation (As core) in GaAs, by defect", "Interstitial Zn at the dislocations of GaAs, by dislocation"], "definition": "The defect's energy in the perfect crystal less that at its best place found at the core, each over the same cell without it, so that a positive value means attraction. The defect is defined by the atoms added and removed, and may take any shape. The main value has the Fermi level at the middle of each method's own gap, and on each side the charge that HSE06 makes stable there, among those found. The cores' own bands keep their filling.", "cell": "A periodic cell of 576 atoms, 16.0 Å long along the line, has two straight dislocations of opposite sign. Each lies 20 Å from the nearest other, and the cell was strained to cancel its mean stress, except along the line. They were begun undissociated, and the cell is too small for widely split partials. The two cores are chemically unlike, and can carry opposite charges, which shifts each one's electrostatic potential. One dislocation takes the defect.", "method": "Plane-wave PAW DFT in our DFT code, at 0 K, with no vibrations or spin–orbit coupling. Every run has a cutoff of 330 eV (the middle of its fade, and below the program's default for many elements), with our DFT code's larger frozen core for As, and Gaussian smearing of 0.01 eV. r²SCAN relaxed the structures, at its own lattice. The values in HSE06 and a dielectric-dependent r²SCAN hybrid (8.6% exact exchange, which is 1/ε∞ in r²SCAN) are single points on those. Each supercell's energy follows our DFT code's search for lower electronic states, magnetic ones included. The reference is a perfect supercell of 576 atoms with the same length along the line. Forces are under 0.02 eV/Å, at the k-point (¼, ¼, ¼). Charged cells have Kumagai and Oba's correction, with r²SCAN's static permittivity (a mean of 13.7), and the two cells are aligned by the potential at the atoms farthest from the cores. A charge counts only where our own test finds its carriers bound to the defect, and not spread through the cell or along a core. A carrier that only a hybrid's own relaxation would trap is missed.", "search": "At the core the learned potential PET-MAD made 96 relaxations, from unlike hollows and other places and from random leaps. At each charge of the main search another learned potential relaxed 76 starts. In 208 more in all, the interstitial had changed places with a near atom. DFT relaxed 28 structures: the lowest of those, and at other charges its own lowest and some with a bond opened. The perfect crystal was searched likewise, with 11 in DFT.", "known_errors": "This kind of calculation missed its small check against measurements. In Si, r²SCAN binds neutral O 44% and neutral B 90% more strongly than measured, and neutral Au 53% more weakly, though measurements average over sites. A weaker check of sites, mostly against images of nitride alloys, passed with 9 of 10: in eight cases in GaN, AlN and diamond (four from one experiment) r²SCAN puts the solute on the observed side of the core, as its size alone would, and in GaN it picks the dislocation that gathers more Al, but not the one that gathers more Mg. Binding energies in other hosts, and the charge levels, are unchecked. In 15 repeats, a cell with 1.8 times the atoms changed r²SCAN's binding by 0.025 eV (3%) on average, and by up to 0.08 eV (20%) for a charged dopant in GaAs. In 5, a longer line changed it by 0.016 eV (1%) on average. In 29 random cases, two searches from different seeds, one twice as wide and neither with exchanges of atoms, gave main values within 0.05 eV in 25. For a vacancy and an interstitial in SiC they differed by 0.6 and 0.7 eV (19 and 66%). In 6 cases the energy at some charge differed by over 0.1 eV, so the other charges and the levels are less sure. On 67 bindings in 14 semiconductors, r²SCAN in VASP differed by 0.024 eV (2%) on average, and at most by 0.18 eV (43%), for Cu in InP. That leaves out five in which VASP ended in another spin state, and those in which it gave no value. In 58 tests of r²SCAN, PBEsol and RPBE on small cells, these settings gave forces within 0.5% of those at 600 eV with the default cores.", "doubts": ["Some of these results are doubtful; see the notes after them."], "charge": {"at_the_core": 0, "in_the_perfect_crystal": 2}, "binding_energy_eV": {"r²SCAN": 2.05, "HSE06": 1.98, "dielectric-dependent r²SCAN hybrid": 2.15}, "agreement": "All find attraction. They span 0.17 eV, or 8% of their mean size.", "by_charge": {"+2": {"r²SCAN at the core": "2 As at 2.30–2.31 Å, 0.0 μB", "r²SCAN in the perfect crystal": "4 As + 6 Ga at 2.51–2.94 Å, 0.0 μB", "binding_eV": {"r²SCAN": 1.69, "HSE06": 1.69}}, "+1": {"r²SCAN at the core": "3 As at 2.34–2.63 Å, 1.0 μB", "r²SCAN in the perfect crystal": "4 As + 6 Ga at 2.52–2.93 Å, 1.0 μB", "binding_eV": {"r²SCAN": 2.03}}, "0": {"r²SCAN at the core": "4 As at 2.45–2.74 Å, 0.0 μB", "r²SCAN in the perfect crystal": "4 As + 1 Ga at 2.34–2.58 Å, 0.0 μB", "binding_eV": {"r²SCAN": 2.19, "HSE06": 2.19}}, "−1": {"r²SCAN at the core": "leaves electrons in a band", "r²SCAN in the perfect crystal": "not calculated"}, "−2": {"r²SCAN at the core": "4 As at 2.41–2.51 Å, 0.0 μB, but not stable while the clean core is neutral, so the core itself may hold these carriers", "r²SCAN in the perfect crystal": "leaves electrons in a band"}}, "charge_levels": {"about": "Transitions between the charges that count, in eV above the perfect crystal's valence edge, so with no shallow, hydrogen-like ones. HSE06 has only the charges that r²SCAN makes stable in or near its gap, at the core or in the crystal. The core's are given only within the window in which the clean core stays neutral, as judged by the clean array's bands and by opening or forming a bond to trap two carriers, with like trials of one. Here it's narrowed by a deeper trap, which separate runs found by relaxing a guest's charged form without the guest.", "r²SCAN": {"crystal's_gap": 0.96, "in_the_perfect_crystal": {"+2/0": 0.55}, "window": [0.16, 0.72], "at_the_core": {"+2/0": 0.3}, "binding_eV_with_the_Fermi_level_at_the_window's_ends": [1.69, 2.19]}, "HSE06": {"crystal's_gap": 1.36, "in_the_perfect_crystal": {"+2/0": 0.78}, "window": [0.39, 1.08], "at_the_core": {"+2/0": 0.53}, "binding_eV_with_the_Fermi_level_at_the_window's_ends": [1.69, 2.19]}}, "by_place": {"about": "r²SCAN's binding at each unlike place that it relaxed, with the charge +2 there and in the perfect crystal.", "columns": ["x from the core's middle (Å)", "y", "the clean site's volume (% over the crystal's)", "nearest atoms", "binding (eV)"], "rows": [[0.2, -0.1, 1.1, "2 As at 2.30–2.31 Å", 1.69], [0.6, -0.2, 1.1, "3 As + 1 Ga at 2.31–2.71 Å", 1.64], [3.4, -0.5, -0.4, "3 As + 1 Ga at 2.31–2.80 Å", 1.29], [-3.0, -0.3, -2.6, "3 As + 1 Ga at 2.30–2.73 Å", 1.22]]}, "structures_in_r²SCAN": {"about": "Of the main states. Atoms are given in Å from the guest, with z along the line, and at the core y normal to {111}. The crystal's nearest neighbours are 2.45 Å apart. An interstitial's clean site is the six nearest atoms of the clean cell. A Löwdin charge depends on its basis, and suits only a comparison of the two places.", "clean_core": {"period_ang": 4.01, "in_8.02_ang_of_line": {"rings_of_3_4_5_or_7_atoms": {"5": 2, "7": 6}, "atoms_without_their_four_usual_neighbours": {"As bonded to 1 As and 2 Ga": 2, "As bonded to 1 As and 3 Ga": 2}}, "shortest_and_longest_bonds_ang": {"Ga–As": [2.38, 2.63], "As–As": [2.46, 2.46]}, "least_and_greatest_bond_angle_deg": [83, 137]}, "at_the_core": {"ang_from_the_core's_middle": 3.8, "side": "away from the extra half-plane (stretched)", "clean_site's_Voronoi_volume_percent_over_the_crystal's": 8.7, "electron's_potential_energy_at_the_clean_site_over_the_far_atoms'_eV": -0.11, "nearest_atoms": "4 As at 2.45–2.74 Å", "host_atoms_that_moved_over_0.3_bonds": 1, "Lowdin_charge_e": 1.2, "moment_added_to_the_cell_muB": 0.0, "atoms": ["Zn 0.00 0.00 0.00", "As 1.30 -0.69 -1.96", "As -0.07 2.53 -0.06", "As 1.39 -0.76 2.02", "As -2.63 -0.75 -0.23", "Ga 0.06 0.01 3.94", "Ga 1.92 -3.05 -1.78", "Ga 0.01 -0.01 -4.04", "Ga 3.62 0.20 -1.90", "Ga -1.23 3.45 1.89", "Ga -0.73 -3.92 1.07", "Ga 2.24 3.48 0.01", "Ga -3.76 0.16 1.75", "Ga -1.23 3.44 -2.07", "Ga 3.65 0.21 2.13", "Ga -3.76 0.18 -2.21", "As -0.22 -4.19 -1.26"]}, "in_the_perfect_crystal": {"nearest_atoms": "4 As + 6 Ga at 2.51–2.94 Å", "host_atoms_that_moved_over_0.3_bonds": 0, "Lowdin_charge_e": 1.4, "moment_added_to_the_cell_muB": 0.0, "charge_correction_eV": 0.21, "atoms": ["Zn 0.00 0.00 0.00", "As 2.36 0.84 0.00", "As -1.19 0.84 -2.05", "As 0.00 -2.51 0.00", "As -1.19 0.83 2.05", "Ga 1.19 1.70 -2.07", "Ga 2.40 -1.70 0.00", "Ga 1.19 1.70 2.08", "Ga -1.21 -1.70 -2.07", "Ga -1.21 -1.70 2.08", "Ga -2.41 1.69 0.00"]}}, "notes_on_the_results": {"doubts": ["Atoms over two bonds from the defect moved by up to 0.7 Å, so the core has shifted or been rebuilt, and the value holds for one defect in each 16 Å of line."]}, "run_times": ["r²SCAN relaxation of the host alone in the dipole's cell, with a search for lower electronic states, in our DFT code (576 atoms): 45 s on one H200.", "a search of a defect's sites and shapes, with the learned potential PET-MAD, 2 runs (576 atoms): 344 to 526 s each on 16 vCPUs (AMD EPYC, Intel Xeon).", "r²SCAN relaxation of the defect in the dipole's cell, with a search for lower electronic states, in our DFT code, 28 runs (577 atoms): 47 to 126 s each on one H100.", "relaxations with a learned potential, and not DFT, 15 runs (577 atoms): 4 to 26 s each on one shared H100.", "r²SCAN relaxation of the host after the guest has left, in the dipole's cell, with a search for lower electronic states, in our DFT code, 4 runs (576 atoms): 53 to 151 s each on one H100.", "HSE06 single point of the defect in the dipole's cell, with a search for lower electronic states, in our DFT code, 3 runs (577 atoms): 103 to 105 s each on one H100.", "HSE06 single point of the host alone in the dipole's cell, with a search for lower electronic states, in our DFT code (576 atoms): 92 s on one H200.", "r²SCAN relaxation of carriers that the clean core traps, in the dipole's cell, with a search for lower electronic states, in our DFT code (576 atoms): 54 s on one H200.", "r²SCAN relaxation of carriers that the clean core traps, in the dipole's cell, with a search for lower electronic states, in our DFT code, 7 runs (576 atoms): 51 to 119 s each on one H100.", "dielectric-dependent r²SCAN hybrid single point of the defect in the dipole's cell, with a search for lower electronic states, in our DFT code (577 atoms): 131 s on one H100.", "dielectric-dependent r²SCAN hybrid single point of the host alone in the dipole's cell, with a search for lower electronic states, in our DFT code (576 atoms): 111 s on one H200.", "r²SCAN relaxation of the host alone in the perfect supercell, with a search for lower electronic states, in our DFT code (576 atoms): 41 s on one H100.", "r²SCAN relaxation of the defect in the perfect supercell, with a search for lower electronic states, in our DFT code, 11 runs (577 atoms): 45 to 229 s each on one H100.", "HSE06 single point of the defect in the perfect supercell, with a search for lower electronic states, in our DFT code, 2 runs (577 atoms): 98 to 100 s each on one H100.", "HSE06 single point of the host alone in the perfect supercell, with a search for lower electronic states, in our DFT code (576 atoms): 87 s on one H200.", "dielectric-dependent r²SCAN hybrid single point of the defect in the perfect supercell, with a search for lower electronic states, in our DFT code (577 atoms): 128 s on one H100.", "dielectric-dependent r²SCAN hybrid single point of the host alone in the perfect supercell, with a search for lower electronic states, in our DFT code (576 atoms): 114 s on one H200."]}